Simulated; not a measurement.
{"material": "amorphous SiO₂/largely crystalline HfO₂ with an oxide layer of 75% Be and 25% Ga", "family": "dipole layers between amorphous silica and largely crystalline hafnia", "design": {"dopant": "Ga", "codopant": "Be", "share": 75}, "added_cations_1e14_per_cm2": {"Be": 5.44, "Ga": 1.81}, "method": "Learned potentials made this structure. NEP89 quenched the two films, and PET-MAD relaxed them, and then, with every mass set to 25 u, melted the middle of the stack at 5000 K, held it at 3200 K for 4.5 ps, cooled it to 1400 K in 9 ps and then to 100 K, and relaxed it. r²SCAN at 500 eV (PAW, Γ point, dipole correction) then relaxed it for up to 12 steps, towards 0.12 eV/Å. Atoms tagged 0 stayed where the potentials put them, and those tagged 2 moved as one body. The undoped stacks' and crystalline oxides' values were calculated beforehand in the DFT code, with the same PAW files. A threshold shift is the vacuum step of a blank, which is the same stack with a layer of HfO₂, less this stack's.", "check_against_measurements": "This method missed its check: for six elements, differences between mean shifts were 0.32 V off, where 0.25 was allowed and predicting no change gives 0.44. That supports a large change's direction, and not its size. The other quantities are unchecked. No measured shift was compared for Be. No measured shift was compared for Ga.", "limits": "There is no silicon channel, gate metal or fixed charge, and the layer was put at the interface by hand. The potentials have no explicit long-range electrostatics. PET-MAD's energies favour large dipoles more than r²SCAN's do, so it probably exaggerates differences between layers. The slab's free faces can set its gap. The melt's height is fixed by an assumed volume for each oxide, which the added thickness mostly repeats.", "note": "This is one small glass. Its step scatters from glass to glass by 0.6 to 1.2 V, depending on the layer, so only the mean of many is a prediction. A state's shares are as the DFT code divides it among the atoms, and another division would give other shares.", "zero_of_the_shifts": "The blank only adds HfO₂ to HfO₂, which should shift nothing, yet its vacuum step lies 0.26 ± 0.05 V from that of the stack with no layer, for an unknown cause. So the zero of these shifts is unsure by about that much, and those from the blank were mostly more negative than the measured ones.", "threshold_shift_of_all_cells_V": {"mean": 0.144, "standard_error": 0.078, "cells": 127, "mean_from_the_stack_with_no_layer": 0.412}, "r2SCAN": {"vacuum_step_hafnia_less_silica_eV": -1.096, "slab_gap_eV": 4.422, "highest_filled_state_shares": {"Si": 0.01, "O": 0.95, "Hf": 0.03, "Be": 0.01, "Ga": 0.0}, "lowest_empty_state_shares": {"Si": 0.0, "O": 0.46, "Hf": 0.54, "Be": 0.0, "Ga": 0.0}, "threshold_shift_V": -0.444, "largest_force_left_eV_per_angstrom": 0.119, "dopants": {"Be": {"effective_coordination_number": 3.23, "oxygen_bond_angstrom": 1.577, "share_of_its_oxygens_on_Si": 0.44, "share_of_its_oxygens_on_Hf": 0.5}, "Ga": {"effective_coordination_number": 3.94, "oxygen_bond_angstrom": 1.839, "share_of_its_oxygens_on_Si": 0.5, "share_of_its_oxygens_on_Hf": 0.5}}, "Si_O_Si_bridges": 41, "oxygens_on_one_Si": 14, "O_O_bonds": 0}, "structure_from_the_learned_potentials": {"cell_angstrom": [10.5, 10.5, 28.0], "elements": "Si O Si O O O O Si Si Si O Si Si O O O O O Si O O O Si Si O O Si O O Si Si O Si O O O O O Si O O Si O O O O O Si Si O O O O Si Si O O O O O O Si Si O O O O Si O Si O O O Hf Hf O Hf Hf O Hf Hf O O O O O O O O O Hf Hf Hf O O O O O O O Hf Hf Hf Hf O O O O Hf O O O Hf O O Hf O O O O O Hf O O O O O Hf O O O O Hf O Hf Hf Hf Hf O O O O O Hf Be Be Be O O O Be Be O Ga O O Ga O O O Be", "tags": "11111001000011011001110101010110000100111000010100101100000111001011101122211121121121111122211112121112121211111212221211212212111211111211122111111111111111111", "positions_angstrom": [[7.352, 7.011, 9.942], [8.379, 7.029, 16.48], [0.729, 4.032, 10.598], [3.564, 0.765, 12.837], [7.258, 0.449, 9.954], [4.228, 0.771, 6.13], [3.615, 0.023, 8.484], [10.457, 6.948, 10.192], [8.544, 1.323, 6.246], [1.654, 8.799, 6.75], [7.317, 7.693, 6.227], [6.32, 3.353, 6.282], [7.466, 5.717, 12.72], [7.218, 3.086, 10.27], [10.498, 6.438, 8.671], [6.91, 6.136, 11.253], [8.899, 7.259, 10.375], [3.289, 8.769, 6.581], [4.272, 9.977, 7.099], [6.66, 8.464, 10.134], [0.318, 10.246, 12.378], [7.97, 9.557, 12.186], [1.027, 1.058, 5.961], [5.82, 2.917, 9.433], [3.034, 5.487, 8.147], [4.919, 1.896, 10.442], [7.544, 6.204, 6.87], [0.758, 8.28, 10.662], [8.376, 9.32, 8.11], [4.862, 1.325, 11.984], [8.399, 3.107, 11.388], [3.107, 3.1, 7.256], [0.102, 6.146, 7.091], [7.594, 2.522, 5.697], [7.888, 10.376, 5.83], [9.746, 3.382, 10.554], [9.104, 5.886, 6.563], [1.35, 9.315, 8.292], [3.371, 10.475, 14.285], [9.765, 10.444, 9.995], [0.509, 5.64, 11.011], [2.081, 4.222, 7.791], [1.308, 1.248, 7.567], [0.946, 4.78, 6.784], [2.177, 1.953, 5.183], [0.173, 4.05, 13.694], [8.712, 1.345, 7.89], [6.931, 9.764, 11.014], [7.343, 9.203, 6.83], [6.665, 4.953, 6.289], [8.712, 1.951, 12.495], [1.139, 9.95, 5.703], [5.519, 10.236, 11.775], [3.958, 5.538, 9.526], [8.544, 0.18, 9.014], [5.803, 9.532, 7.222], [6.145, 2.661, 7.76], [0.892, 7.412, 6.442], [7.179, 6.339, 8.448], [8.084, 4.246, 12.508], [1.357, 3.739, 9.144], [0.542, 9.902, 10.85], [2.012, 0.276, 8.678], [4.918, 3.121, 5.445], [1.766, 3.52, 11.689], [10.025, 1.533, 5.601], [1.736, 0.369, 10.257], [5.851, 8.876, 15.452], [4.958, 4.27, 9.45], [3.613, 2.255, 5.956], [4.697, 6.959, 9.632], [9.187, 0.705, 14.689], [1.873, 9.731, 20.968], [8.879, 8.059, 22.098], [0.14, 5.623, 20.49], [0.083, 6.221, 18.444], [8.825, 2.777, 19.812], [9.325, 2.861, 14.654], [8.889, 4.633, 20.996], [3.564, 5.917, 16.328], [5.413, 7.902, 18.39], [7.13, 6.814, 22.226], [2.078, 4.714, 16.64], [7.073, 1.131, 19.742], [5.378, 1.667, 21.673], [8.567, 6.4, 13.709], [5.181, 7.627, 16.314], [9.866, 8.567, 14.896], [0.902, 6.389, 13.971], [5.41, 1.669, 17.943], [3.62, 0.332, 21.505], [7.122, 0.331, 21.517], [5.377, 8.068, 22.092], [3.853, 9.231, 18.419], [3.658, 3.76, 19.43], [8.707, 4.256, 17.945], [9.547, 4.918, 15.653], [3.632, 9.254, 22.808], [8.989, 9.924, 17.003], [8.88, 1.663, 21.688], [0.179, 0.827, 17.678], [2.11, 4.828, 13.147], [3.536, 0.705, 17.587], [3.64, 5.626, 20.488], [3.717, 6.521, 18.404], [1.879, 1.667, 21.67], [5.374, 4.789, 16.217], [1.868, 7.16, 20.292], [7.573, 5.147, 16.696], [3.588, 1.204, 19.709], [7.163, 8.995, 18.64], [1.757, 10.068, 17.303], [1.975, 2.714, 19.913], [5.39, 4.64, 20.985], [6.927, 6.264, 18.473], [0.119, 0.329, 21.516], [5.37, 7.16, 20.286], [3.63, 6.812, 22.229], [8.774, 1.671, 18.07], [0.125, 9.249, 22.817], [1.967, 2.004, 17.94], [7.197, 0.437, 17.85], [7.119, 9.252, 22.817], [2.034, 7.479, 16.445], [1.889, 4.637, 20.987], [0.13, 6.808, 22.235], [7.049, 3.639, 19.618], [7.145, 5.624, 20.488], [0.232, 3.699, 19.317], [10.444, 2.471, 16.307], [7.168, 8.476, 14.683], [5.379, 9.732, 20.956], [5.451, 3.714, 14.414], [0.094, 8.882, 18.707], [0.219, 4.41, 17.259], [8.946, 7.899, 18.265], [5.336, 2.665, 19.868], [1.876, 8.063, 22.097], [3.569, 0.909, 15.567], [3.374, 5.683, 11.152], [0.213, 1.184, 19.673], [8.883, 7.156, 20.29], [8.873, 9.727, 20.971], [1.948, 8.22, 18.302], [4.292, 6.996, 11.101], [4.751, 6.548, 13.451], [8.502, 7.628, 14.895], [2.183, 9.429, 14.27], [3.548, 6.278, 14.305], [5.999, 5.512, 13.523], [10.081, 5.523, 14.207], [9.282, 9.865, 15.488], [3.517, 3.748, 14.048], [1.158, 8.02, 14.817], [4.797, 9.466, 14.257], [7.439, 3.462, 15.227], [9.168, 0.192, 12.914], [5.699, 2.264, 12.99], [4.793, 7.664, 12.378], [5.933, 10.082, 16.499], [5.046, 9.071, 12.766]]}, "structure_after_r2SCAN": {"cell_angstrom": [10.5, 10.5, 28.0], "elements": "Si O Si O O O O Si Si Si O Si Si O O O O O Si O O O Si Si O O Si O O Si Si O Si O O O O O Si O O Si O O O O O Si Si O O O O Si Si O O O O O O Si Si O O O O Si O Si O O O Hf Hf O Hf Hf O Hf Hf O O O O O O O O O Hf Hf Hf O O O O O O O Hf Hf Hf Hf O O O O Hf O O O Hf O O Hf O O O O O Hf O O O O O Hf O O O O Hf O Hf Hf Hf Hf O O O O O Hf Be Be Be O O O Be Be O Ga O O Ga O O O Be", "tags": "11111001000011011001110101010110000100111000010100101100000111001011101122211121121121111122211112121112121211111212221211212212111211111211122111111111111111111", "positions_angstrom": [[7.317, 7.04, 9.914], [7.945, 7.251, 16.219], [0.673, 4.073, 10.558], [3.308, 0.838, 12.55], [7.22, 0.483, 9.887], [4.228, 0.771, 6.13], [3.615, 0.023, 8.484], [10.43, 6.978, 10.187], [8.544, 1.323, 6.246], [1.654, 8.799, 6.75], [7.317, 7.693, 6.227], [6.32, 3.353, 6.282], [7.127, 5.736, 12.614], [7.143, 3.117, 10.207], [10.498, 6.438, 8.671], [6.72, 6.124, 11.111], [8.858, 7.207, 10.406], [3.289, 8.769, 6.581], [4.272, 9.977, 7.099], [6.643, 8.497, 10.098], [0.225, 10.359, 12.345], [7.875, 9.653, 12.125], [1.027, 1.058, 5.961], [5.761, 2.978, 9.368], [3.034, 5.487, 8.147], [4.802, 1.968, 10.298], [7.544, 6.204, 6.87], [0.702, 8.324, 10.671], [8.376, 9.32, 8.11], [4.674, 1.386, 11.823], [8.296, 3.216, 11.309], [3.107, 3.1, 7.256], [0.102, 6.146, 7.091], [7.594, 2.522, 5.697], [7.888, 10.376, 5.83], [9.63, 3.584, 10.492], [9.104, 5.886, 6.563], [1.35, 9.315, 8.292], [3.04, 10.622, 14.021], [9.762, 10.486, 9.976], [0.555, 5.696, 11.003], [2.081, 4.222, 7.791], [1.308, 1.248, 7.567], [0.946, 4.78, 6.784], [2.177, 1.953, 5.183], [-0.16, 4.234, 13.537], [8.712, 1.345, 7.89], [6.84, 9.828, 10.953], [7.343, 9.203, 6.83], [6.665, 4.953, 6.289], [8.615, 2.038, 12.372], [1.139, 9.95, 5.703], [5.397, 10.314, 11.646], [3.973, 5.619, 9.471], [8.544, 0.18, 9.014], [5.803, 9.532, 7.222], [6.145, 2.661, 7.76], [0.892, 7.412, 6.442], [7.179, 6.339, 8.448], [7.84, 4.28, 12.483], [1.33, 3.733, 9.13], [0.515, 9.948, 10.85], [2.012, 0.276, 8.678], [4.918, 3.121, 5.445], [1.628, 3.535, 11.702], [10.025, 1.533, 5.601], [1.728, 0.377, 10.251], [5.444, 9.002, 15.215], [5.002, 4.381, 9.38], [3.613, 2.255, 5.956], [4.608, 7.094, 9.484], [8.921, 0.888, 14.593], [1.398, 9.974, 20.655], [8.404, 8.302, 21.786], [-0.336, 5.866, 20.177], [-0.334, 6.47, 18.144], [8.339, 3.032, 19.478], [8.922, 3.057, 14.438], [8.413, 4.876, 20.683], [3.162, 6.098, 16.082], [4.954, 8.172, 18.106], [6.654, 7.057, 21.914], [1.628, 4.937, 16.293], [6.601, 1.408, 19.437], [4.902, 1.91, 21.36], [8.185, 6.549, 13.526], [4.76, 7.76, 16.049], [9.454, 8.776, 14.647], [0.491, 6.595, 13.768], [4.94, 1.887, 17.611], [3.145, 0.575, 21.193], [6.646, 0.574, 21.204], [4.901, 8.311, 21.779], [3.363, 9.462, 18.135], [3.179, 4.002, 19.118], [8.273, 4.518, 17.724], [9.09, 5.117, 15.405], [3.156, 9.497, 22.496], [8.473, 10.069, 16.79], [8.404, 1.906, 21.376], [-0.265, 1.107, 17.362], [1.747, 4.967, 13.104], [3.053, 0.916, 17.295], [3.164, 5.869, 20.176], [3.265, 6.736, 18.124], [1.403, 1.91, 21.358], [4.979, 4.972, 16.033], [1.393, 7.404, 19.979], [7.121, 5.369, 16.466], [3.128, 1.444, 19.399], [6.686, 9.239, 18.447], [1.268, 10.302, 16.979], [1.502, 2.954, 19.616], [4.914, 4.883, 20.673], [6.459, 6.515, 18.181], [-0.357, 0.572, 21.203], [4.895, 7.403, 19.973], [3.154, 7.055, 21.916], [8.299, 1.9, 17.732], [-0.35, 9.492, 22.504], [1.519, 2.237, 17.64], [6.727, 0.661, 17.586], [6.644, 9.495, 22.504], [1.629, 7.678, 16.181], [1.413, 4.88, 20.674], [-0.346, 7.052, 21.922], [6.559, 3.896, 19.288], [6.669, 5.867, 20.175], [-0.222, 3.942, 19.012], [10.045, 2.751, 16.082], [6.743, 8.63, 14.403], [4.903, 9.975, 20.644], [5.064, 3.734, 14.334], [-0.362, 9.104, 18.442], [-0.214, 4.686, 16.989], [8.469, 8.169, 17.988], [4.859, 2.911, 19.558], [1.4, 8.306, 21.784], [3.216, 1.107, 15.271], [3.359, 5.762, 11.034], [-0.26, 1.433, 19.359], [8.407, 7.399, 19.978], [8.398, 9.97, 20.658], [1.468, 8.442, 18.014], [4.153, 7.148, 10.933], [4.41, 6.568, 13.195], [8.092, 7.808, 14.644], [1.883, 9.558, 14.079], [3.171, 6.427, 14.045], [5.645, 5.509, 13.35], [9.702, 5.717, 14.004], [8.866, 10.024, 15.323], [3.159, 3.882, 14.027], [0.759, 8.224, 14.578], [4.442, 9.623, 14.031], [7.04, 3.56, 15.115], [9.07, 0.278, 12.851], [5.431, 2.323, 12.885], [4.632, 7.761, 12.23], [5.486, 10.17, 16.303], [4.871, 9.164, 12.616]]}, "run_times": ["melt and quench of 2 cells with the learned potential PET-MAD, 64 runs (161 atoms): 1,880 to 5,848 s each on 4 vCPUs (AMD EPYC, Intel Xeon).", "r²SCAN relaxation, 127 runs (161 atoms): 128 to 845 s each on 16 vCPUs (AMD EPYC, Intel Xeon).", "HSE06 single point, 4 runs (161 atoms): 317 to 617 s each on 16 vCPUs (AMD EPYC)."]}